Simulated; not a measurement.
{"material": "Bi(0001) on ZrO₂(101) (tetragonal zirconia structure)", "family": "metal films on oxides and halides", "design": {"metal": "Bi(0001)", "substrate": "t-ZrO2(101)"}, "interface": "Bi(0001) on ZrO₂(101) (tetragonal zirconia structure)", "metal_structure": "α-arsenic", "model": "A clean film on a clean face, at 0 K. It is strained to a common cell with at least six of its atoms to a layer, and never to a smaller one or a multiple of that, even where the two lattices match, so it usually meets the face at many different sites. The work of adhesion is the work to part them, or twice the metal's surface energy if that is less. The contact angle follows from it by the Young–Dupré equation.", "method": "r²SCAN+rVV10 with PAW at 450 eV, in the DFT code. The learned potential PET-MAD searched for the face's reconstruction and the film's placing, and DFT relaxed the lowest that it found, with the ceramic's lower half held and the film's outer layers rigid. There is no dipole correction. Each material's crystal and surface energy, and an insulator's band edges, were calculated once beforehand, and aren't among this design's timed runs.", "check_against_measurements": {"summary": "The work of adhesion was compared with published wetting, mostly read at second hand (Harding 1970, Ogino 1973, Li 1992, Gladkikh 2015, and others). Nearly all is of liquid drops, whose works were divided by 0.78, the median ratio of the liquids' measured tensions to the calculated surface energies. On 46 pairs, changes were 0.73 J/m² off, against 0.84 for predicting none, but changes of substrate alone were no better than predicting none, and Fe, Co and Ni on silica came out about 1 J/m² too low. So the least change is supported only for a change of metal. A single contact angle, fitted to all pairs, does better, at 0.60. Pairs that reacted in the laboratory were left out, though some are allowed here, such as Ti on MgO. The angle was not scored, and the height and the barrier are unchecked. Three pairs that were found later, on Y₂O₃ and BaTiO₃, were missed by 0.4 to 0.6 J/m², and leave those figures nearly as they are. Only 16 of the listed crystals were compared, so the rest are unchecked, as are films of Sb, Bi and compounds.", "properties": {"work of adhesion": {"bar": "missed, with an error in a change of 0.73 J/m² where at most 0.45 was allowed, and 73% of signs right where 80% were needed", "least_change_taken_as_resolved": "0.8 J/m²"}}, "failed": {"a work of adhesion's change between two substrates": "an error in a change of 0.68 J/m², against a bar of 0.45 and 0.60 for predicting no change"}}, "known_limit": "The work to part is the strained film's, while the metal's surface energy is the unstrained one. The contact angle, the cap on the work of adhesion and any interface energy therefore mix the two, and may be biased where the strain changes the film's area by over 5%, as it does in this cell. The size of that bias wasn't calculated.", "warnings": ["There is no spin–orbit coupling, which weakens the bonds of metallic bismuth, and lowers the conduction edge of a compound of lead or bismuth."], "work_of_adhesion_J_per_m2": 0.33, "work_to_part_J_per_m2": 0.33, "work_to_part_before_sides_relax_J_per_m2": 0.39, "work_to_part_by_PET_MAD_J_per_m2": 0.14, "contact_angle_degrees": 86, "metal_surface_energy_J_per_m2": 0.31, "ceramic_surface_energy_mean_of_both_faces_J_per_m2": 1.48, "first_layer_above_highest_ceramic_atom_angstrom": 2.53, "first_layer_to_nearest_ceramic_atom": {"Bi–O": {"least_angstrom": 2.49, "mean_angstrom": 3.14}, "Bi–Zr": {"least_angstrom": 3.5, "mean_angstrom": 3.77}}, "in_the_top_angstrom_of_a_cell_of_the_bare_face": "2 O and 2 Zr", "area_angstrom2": 136.3, "film_principal_strains": [0.057, 0.0408], "angle_as_laid_between_film_shortest_in_plane_bond_and_face_shortest_repeat_degrees": 11.1, "k_mesh": [3, 3, 1], "electron_barrier_with_HSE06_edges_eV": 1.65, "ceramic_HSE06_gap_on_its_mesh_eV": 5.71, "barrier_range_over_the_middle_atoms_eV": 0.35, "barrier_definition": "The bulk's HSE06 conduction edge, lined up on the electrostatic potential at the slab's middle atoms, less the slab's r²SCAN+rVV10 Fermi level. The range is the span of those atoms' line-ups. That span is between single sites of a thin, relaxed slab, and isn't the mean's error. In 173 test designs the innermost atoms alone moved the mean by at most about 0.25 eV.", "bulk_HSE06_and_r2SCAN_edges_seconds_on_16_CPUs": 43, "crystals": ["Bi is indexed in R-3m, with a = 4.521 Å, c = 12.034 Å, as DFT relaxed it. It started from the Crystallography Open Database's entry 9009658, which PET-MAD relaxed first."], "structure_relaxed_by_PET_MAD": {"cell_angstrom": [[-6.321, 10.78, 0.0], [-6.321, -10.78, 0.0], [0.0, 0.0, 30.92]], "elements": ["O", "O", "O", "O", "O", "O", "O", "O", "O", "O", "O", "O", "Zr", "Zr", "Zr", "Zr", "Zr", "Zr", "Zr", "Zr", "Zr", "Zr", "Zr", "Zr", "O", "O", "O", "O", "O", "O", "O", "O", "O", "O", "O", "O", "O", "O", "O", "O", "O", "O", "O", "O", "O", "O", "O", "O", "Zr", "Zr", "Zr", "Zr", "Zr", "Zr", "Zr", "Zr", "Zr", "Zr", "Zr", "Zr", "O", "O", "O", "O", "O", "O", "O", "O", "O", "O", "O", "O", "O", "O", "O", "O", "O", "O", "O", "O", "O", "O", "O", "O", "Zr", "Zr", "Zr", "Zr", "Zr", "Zr", "Zr", "Zr", "Zr", "Zr", "Zr", "Zr", "O", "O", "O", "O", "O", "O", "O", "O", "O", "O", "O", "O", "Bi", "Bi", "Bi", "Bi", "Bi", "Bi", "Bi", "Bi", "Bi", "Bi", "Bi", "Bi", "Bi", "Bi", "Bi", "Bi", "Bi", "Bi", "Bi", "Bi", "Bi", "Bi", "Bi", "Bi", "Bi", "Bi", "Bi", "Bi", "Bi", "Bi", "Bi", "Bi", "Bi", "Bi", "Bi", "Bi", "Bi", "Bi", "Bi", "Bi", "Bi", "Bi"], "positions_angstrom": [[-7.342, -5.202, 5.5], [-7.342, -1.609, 5.5], [-7.342, -8.796, 5.5], [-7.342, 1.985, 5.5], [-7.342, 5.578, 5.5], [-1.021, -1.609, 5.5], [-4.515, 3.638, 5.751], [-4.515, 7.231, 5.751], [-4.515, 0.044, 5.751], [-10.836, 0.044, 5.751], [-4.515, -7.143, 5.751], [-4.515, -3.549, 5.751], [-5.489, 5.466, 6.36], [-5.489, 9.06, 6.36], [-5.489, 1.873, 6.36], [-5.489, -8.908, 6.36], [-5.489, -5.314, 6.36], [-5.489, -1.721, 6.36], [-2.247, 3.52, 6.455], [-8.568, -3.668, 6.455], [-2.247, -0.074, 6.455], [-8.568, -0.074, 6.455], [-8.568, 3.52, 6.455], [-2.247, -3.668, 6.455], [-9.403, -5.397, 7.049], [-9.403, -1.803, 7.049], [-3.082, 1.79, 7.049], [-9.403, 1.79, 7.049], [-9.403, 5.384, 7.049], [-3.082, -1.803, 7.049], [-6.687, -7.078, 7.276], [-6.687, -3.484, 7.276], [-0.366, 0.109, 7.276], [-6.687, 0.109, 7.276], [-6.687, 3.703, 7.276], [-6.687, 7.296, 7.276], [-5.256, 5.488, 8.438], [-11.578, -1.7, 8.438], [-5.256, 1.894, 8.438], [-5.256, -8.886, 8.438], [-5.256, -5.293, 8.438], [-5.256, -1.7, 8.438], [-2.499, 3.594, 8.737], [-8.82, -3.594, 8.737], [-2.499, 0.0, 8.737], [-8.82, -0.0, 8.737], [-8.82, 3.594, 8.737], [-2.499, -3.594, 8.737], [-3.353, 5.39, 9.327], [-9.674, -1.797, 9.327], [-3.353, 1.797, 9.327], [-9.674, 1.797, 9.327], [-3.353, -5.39, 9.327], [-3.353, -1.797, 9.327], [-6.514, -7.187, 9.327], [-6.514, -3.594, 9.327], [-0.192, -0.0, 9.327], [-6.514, -0.0, 9.327], [-6.514, 3.594, 9.327], [-6.514, 7.187, 9.327], [-7.39, -5.404, 9.995], [-7.398, -1.798, 9.957], [-7.379, -8.979, 9.985], [-7.372, 1.788, 9.974], [-7.389, 5.414, 9.984], [-7.398, 8.997, 9.969], [-4.66, 3.705, 10.247], [-4.633, 7.315, 10.223], [-4.603, 0.105, 10.227], [-10.936, 0.135, 10.25], [-4.669, -7.102, 10.22], [-4.611, -3.514, 10.233], [-9.535, -5.241, 11.375], [-9.509, -1.684, 11.393], [-3.177, 1.945, 11.411], [-9.476, 2.019, 11.415], [-3.22, -5.41, 11.393], [-3.195, -1.704, 11.412], [-6.759, -7.204, 11.76], [-6.769, -3.6, 11.634], [-0.446, -0.006, 11.665], [-6.719, -0.04, 11.622], [-6.899, 3.618, 11.721], [-6.764, 7.231, 11.654], [-7.674, -5.434, 12.238], [-7.631, -1.878, 12.203], [-1.326, 1.711, 12.259], [-7.578, 1.688, 12.183], [-7.662, 5.452, 12.218], [-1.326, -1.808, 12.237], [-4.441, 3.685, 12.31], [-4.404, 7.27, 12.291], [-4.419, 0.031, 12.299], [-10.706, 0.054, 12.316], [-4.5, -7.142, 12.288], [-4.437, -3.571, 12.302], [-5.389, 5.462, 12.917], [-5.321, 9.041, 12.955], [-5.38, 1.85, 12.881], [-5.301, -8.981, 12.972], [-5.376, -5.342, 12.958], [-5.344, -1.783, 12.952], [-2.621, 3.881, 13.216], [-8.845, -3.429, 13.179], [-2.546, 0.134, 13.178], [-8.796, 0.177, 13.143], [-8.999, 3.872, 13.461], [-2.538, -3.586, 13.131], [-14.325, -2.166, 15.89], [-9.028, 3.925, 15.724], [-13.635, 2.294, 15.835], [-11.68, 11.49, 15.921], [-12.702, 7.025, 15.882], [-17.042, 5.459, 15.946], [-9.946, -0.75, 15.955], [-12.604, -0.145, 17.433], [-13.43, -4.753, 17.287], [-11.848, 4.406, 17.222], [-16.256, 2.817, 17.39], [-10.76, 8.955, 17.38], [-15.312, 7.506, 17.468], [-8.083, 1.29, 17.289], [-11.679, -2.826, 19.796], [-6.26, 3.334, 19.796], [-10.776, 1.794, 19.796], [-15.291, 0.254, 19.796], [-9.873, 6.414, 19.796], [-14.388, 4.874, 19.796], [-13.485, 9.494, 19.796], [-14.388, -2.313, 21.409], [-8.97, 3.847, 21.409], [-13.485, 2.307, 21.409], [-11.679, 11.548, 21.409], [-12.582, 6.928, 21.409], [-17.097, 5.387, 21.409], [-9.873, -0.773, 21.409], [-12.582, -0.26, 23.807], [-13.485, -4.88, 23.807], [-11.679, 4.361, 23.807], [-16.194, 2.821, 23.807], [-10.776, 8.981, 23.807], [-15.291, 7.441, 23.807], [-8.067, 1.28, 23.807], [-11.679, -2.826, 25.42], [-6.26, 3.334, 25.42], [-10.776, 1.794, 25.42], [-15.291, 0.254, 25.42], [-9.873, 6.414, 25.42], [-14.388, 4.874, 25.42], [-13.485, 9.494, 25.42]]}, "structure_relaxed_by_DFT": {"cell_angstrom": [[-6.321, 10.78, 0.0], [-6.321, -10.78, 0.0], [0.0, 0.0, 30.92]], "elements": ["O", "O", "O", "O", "O", "O", "O", "O", "O", "O", "O", "O", "Zr", "Zr", "Zr", "Zr", "Zr", "Zr", "Zr", "Zr", "Zr", "Zr", "Zr", "Zr", "O", "O", "O", "O", "O", "O", "O", "O", "O", "O", "O", "O", "O", "O", "O", "O", "O", "O", "O", "O", "O", "O", "O", "O", "Zr", "Zr", "Zr", "Zr", "Zr", "Zr", "Zr", "Zr", "Zr", "Zr", "Zr", "Zr", "O", "O", "O", "O", "O", "O", "O", "O", "O", "O", "O", "O", "O", "O", "O", "O", "O", "O", "O", "O", "O", "O", "O", "O", "Zr", "Zr", "Zr", "Zr", "Zr", "Zr", "Zr", "Zr", "Zr", "Zr", "Zr", "Zr", "O", "O", "O", "O", "O", "O", "O", "O", "O", "O", "O", "O", "Bi", "Bi", "Bi", "Bi", "Bi", "Bi", "Bi", "Bi", "Bi", "Bi", "Bi", "Bi", "Bi", "Bi", "Bi", "Bi", "Bi", "Bi", "Bi", "Bi", "Bi", "Bi", "Bi", "Bi", "Bi", "Bi", "Bi", "Bi", "Bi", "Bi", "Bi", "Bi", "Bi", "Bi", "Bi", "Bi", "Bi", "Bi", "Bi", "Bi", "Bi", "Bi"], "positions_angstrom": [[-7.342, -5.202, 5.5], [-7.342, -1.609, 5.5], [-7.342, -8.796, 5.5], [-7.342, 1.985, 5.5], [-7.342, 5.578, 5.5], [-1.021, -1.609, 5.5], [-4.515, 3.638, 5.751], [-4.515, 7.231, 5.751], [-4.515, 0.044, 5.751], [-10.836, 0.044, 5.751], [-4.515, -7.143, 5.751], [-4.515, -3.549, 5.751], [-5.489, 5.466, 6.36], [-5.489, 9.06, 6.36], [-5.489, 1.873, 6.36], [-5.489, -8.908, 6.36], [-5.489, -5.314, 6.36], [-5.489, -1.721, 6.36], [-2.247, 3.52, 6.455], [-8.568, -3.668, 6.455], [-2.247, -0.074, 6.455], [-8.568, -0.074, 6.455], [-8.568, 3.52, 6.455], [-2.247, -3.668, 6.455], [-9.403, -5.397, 7.049], [-9.403, -1.803, 7.049], [-3.082, 1.79, 7.049], [-9.403, 1.79, 7.049], [-9.403, 5.384, 7.049], [-3.082, -1.803, 7.049], [-6.687, -7.078, 7.276], [-6.687, -3.484, 7.276], [-0.366, 0.109, 7.276], [-6.687, 0.109, 7.276], [-6.687, 3.703, 7.276], [-6.687, 7.296, 7.276], [-5.256, 5.488, 8.438], [-11.578, -1.7, 8.438], [-5.256, 1.894, 8.438], [-5.256, -8.886, 8.438], [-5.256, -5.293, 8.438], [-5.256, -1.7, 8.438], [-2.499, 3.594, 8.737], [-8.82, -3.594, 8.737], [-2.499, 0.0, 8.737], [-8.82, 0.0, 8.737], [-8.82, 3.594, 8.737], [-2.499, -3.594, 8.737], [-3.353, 5.39, 9.327], [-9.674, -1.797, 9.327], [-3.353, 1.797, 9.327], [-9.674, 1.797, 9.327], [-3.353, -5.39, 9.327], [-3.353, -1.797, 9.327], [-6.514, -7.187, 9.327], [-6.514, -3.594, 9.327], [-0.192, 0.0, 9.327], [-6.514, 0.0, 9.327], [-6.514, 3.594, 9.327], [-6.514, 7.187, 9.327], [-7.399, -5.392, 9.952], [-7.399, -1.794, 9.936], [-7.391, -8.98, 9.931], [-7.389, 1.791, 9.934], [-7.4, 5.418, 9.939], [-7.406, 9.001, 9.917], [-4.632, 3.68, 10.213], [-4.623, 7.286, 10.211], [-4.601, 0.085, 10.213], [-10.934, 0.097, 10.227], [-4.645, -7.119, 10.199], [-4.613, -3.517, 10.212], [-9.529, -5.282, 11.37], [-9.504, -1.709, 11.379], [-3.173, 1.911, 11.402], [-9.492, 1.942, 11.381], [-3.222, -5.382, 11.361], [-3.188, -1.725, 11.408], [-6.789, -7.204, 11.675], [-6.778, -3.601, 11.61], [-0.474, -0.003, 11.648], [-6.745, -0.014, 11.597], [-6.876, 3.616, 11.613], [-6.8, 7.241, 11.626], [-7.658, -5.44, 12.228], [-7.617, -1.86, 12.204], [-1.319, 1.73, 12.284], [-7.592, 1.729, 12.181], [-7.662, 5.423, 12.202], [-1.329, -1.803, 12.271], [-4.415, 3.681, 12.284], [-4.398, 7.268, 12.285], [-4.415, 0.043, 12.298], [-10.694, 0.054, 12.301], [-4.441, -7.149, 12.272], [-4.434, -3.576, 12.29], [-5.411, 5.448, 12.849], [-5.326, 9.034, 12.907], [-5.386, 1.874, 12.834], [-5.315, -8.975, 12.904], [-5.368, -5.374, 12.894], [-5.365, -1.776, 12.888], [-2.594, 3.833, 13.179], [-8.854, -3.443, 13.142], [-2.56, 0.124, 13.167], [-8.797, 0.156, 13.111], [-8.915, 3.768, 13.27], [-2.571, -3.618, 13.122], [-14.282, -2.203, 15.738], [-8.976, 3.861, 15.763], [-13.581, 2.271, 15.73], [-11.695, 11.467, 15.829], [-12.676, 6.975, 15.805], [-17.026, 5.435, 15.861], [-9.906, -0.786, 15.875], [-12.59, -0.188, 17.368], [-13.412, -4.777, 17.266], [-11.821, 4.367, 17.242], [-16.226, 2.78, 17.317], [-10.712, 8.923, 17.295], [-15.288, 7.474, 17.451], [-8.061, 1.231, 17.343], [-11.667, -2.818, 19.619], [-6.249, 3.342, 19.619], [-10.764, 1.802, 19.619], [-15.279, 0.262, 19.619], [-9.861, 6.422, 19.619], [-14.376, 4.882, 19.619], [-13.473, 9.502, 19.619], [-14.376, -2.305, 21.232], [-8.958, 3.855, 21.232], [-13.473, 2.315, 21.232], [-11.667, 11.556, 21.232], [-12.57, 6.935, 21.232], [-17.085, 5.395, 21.232], [-9.861, -0.765, 21.232], [-12.57, -0.252, 23.63], [-13.473, -4.872, 23.63], [-11.667, 4.368, 23.63], [-16.182, 2.828, 23.63], [-10.764, 8.989, 23.63], [-15.279, 7.449, 23.63], [-8.055, 1.288, 23.63], [-11.667, -2.818, 25.243], [-6.249, 3.342, 25.243], [-10.764, 1.802, 25.243], [-15.279, 0.262, 25.243], [-9.861, 6.422, 25.243], [-14.376, 4.882, 25.243], [-13.473, 9.502, 25.243]]}, "run_times": ["search of a film's placings with PET-MAD (150 atoms): 143 s on 16 vCPUs (AMD EPYC).", "r²SCAN+rVV10 relaxation of a slab, 5 runs (42 to 150 atoms): 45 to 520 s each on 16 vCPUs (AMD EPYC).", "r²SCAN+rVV10 levels of a slab (150 atoms): 205 s on 16 vCPUs (AMD EPYC)."]}